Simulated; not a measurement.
{"formula": "LiSbAt4", "space_group": "C2/m", "property": "one free layer's structure and bands, and the energy to peel it off the crystal", "method": {"name": "r²SCAN+rVV10, with HSE06 for the gap that is marked so", "program": "dft", "known_error": "In our tests its exfoliation energies lay within the wide scatter of measurements for three crystals and 35% under the one measurement for a fourth, the gaps of 11 monolayers were on average a fifth narrower than tunnelling spectra give on a substrate (which itself narrows them), and the ionisation energies of three dichalcogenides were within 0.15 eV of the usual values on a substrate, so that with the narrow gaps their affinities came out 0.4 to 0.6 eV too large, while wide-gap BN's ionisation energy was 1.5 eV too small. Those tests were all without HSE06."}, "notes": ["Here k is in the reciprocal vectors of the layer's cell.", "The layer's other figures leave out spin–orbit coupling.", "The layer was relaxed with about 14 Å of vacuum between its images, keeping its symmetry, and wasn't tested for distortions or unstable vibrations. Its cell is converged to about 0.3% by its stress, with any steps made between relaxations in fixed cells.", "The space group and the ground state are the bulk crystal's, as are the sizes of the errors in the later notes, though their warnings about the method hold for the layer too.", "The remaining notes are on the crystal's structure and ground state.", "Nearly all the compounds of At from which the hull is built are copies of like elements' compounds, so a missing competing phase is likelier than usual.", "Spin–orbit coupling, left out unless a result names it, is strong in At. In our r²SCAN tests it raised four astatides' formation energies by 0.2 eV per At atom, lowered KAtF₄'s by as much, and narrowed the astatides' gaps by up to 0.9 eV.", "The ground state's two gaps alone don't show whether spin–orbit coupling has inverted the bands.", "Without spin–orbit coupling, a narrow gap in r²SCAN+rVV10 of a compound of Sb, Te, Hg or Tl can be too wide as well as too narrow.", "With spin–orbit coupling a gap in r²SCAN+rVV10 is usually too narrow, unless the bands are inverted, so it needn't be nearer the real one than the gap without."], "caution": "Some of these results are doubtful; see the notes after them.", "values": {"exfoliation_energy_meV_per_Å2": 13.7, "exfoliation_energy_meV_per_atom": 75, "exfoliation_energy_from_a_better_stacking_meV_per_Å2": 15.3, "layer_band_gap_eV": 1.56, "layer_gap_is_direct": null, "layer_least_direct_gap_eV": 1.66, "layer_least_direct_gap_at": "Γ", "layer_band_gap_hse06_eV": 1.86, "layer_band_gap_with_spin_orbit_eV": 0.88, "layer_ionisation_energy_eV": 5.86, "layer_electron_affinity_eV": 4.3, "layer_magnetic_order": "none", "layer_thickness_between_outermost_nuclei_Å": 3.74, "layer_strain_when_freed_percent": {"least": -0.3, "greatest": 0.0}, "layer_spacing_in_the_crystal_Å": 7.05, "shortest_contact_between_layers_Å": 4.11}, "structure": {"free_layer": {"layer_group_in_its_standard_setting": "p2/m11", "cell": {"a": 4.352, "b": 7.553, "gamma": 90.0}, "columns": ["element", "x", "y", "height_Å"], "atoms": [["Li", 0.0, 0.0, 0.0], ["Sb", 0.5, 0.5, 0.0], ["At", 0.0, 0.6691, -1.869], ["At", 0.5, 0.1626, -1.759], ["At", 0.5, 0.8374, 1.759], ["At", 0.0, 0.3309, 1.869]], "relaxed_in": "r²SCAN+rVV10"}, "bulk_crystal": {"cell": {"a": 15.933, "b": 4.352, "c": 7.572, "beta": 117.76}, "sites": [["Li", "2a", 0, 0, 0], ["Sb", "2d", 0, 0.5, 0.5], ["At", "4i", 0.1337, 0, 0.464], ["At", "4i", 0.3763, 0, 0.0416]], "relaxed_in": "r²SCAN+rVV10", "starting_structure": "a guess, made by putting other elements into another crystal's structure, with its cell estimated from like compounds, by learned potentials and a fit to DFT's volumes"}}, "ground_state": {"method": "r²SCAN+rVV10", "program": "dft", "energy_above_hull_meV_per_atom": 7, "magnetic_order": "none"}, "notes_on_the_results": {"notes": ["By an estimate from runs of rigid layers, the crystal would gain 1.6 meV/Å² by sliding its layers to another stacking.", "The layer's gap comes out indirect, with its valence top at a point near k = (0.12, 0.5) and its conduction bottom at Γ, but by under 0.1 eV, too little for the method to settle.", "In HSE06, by the DFT code, at the same positions and without spin–orbit coupling, the layer's gap is 1.86 eV, indirect by 0.18 eV. The crystal's gap in HSE06 is 1.37 eV.", "In the DFT code's r²SCAN+rVV10, the layer's gap is 0.88 eV with spin–orbit coupling and 1.56 eV without.", "The shortest contact between the crystal's layers is At–At, which may be partly a chemical bond, unlike those in the van der Waals crystals of our tests."]}, "run_times": {"this_property": ["r²SCAN+rVV10 single point, 11 runs (6 atoms): from 16 s (72 k-points) to 37 s (18 k-points, cell with vacuum) on 4 vCPUs, summing to 4.3 min.", "r²SCAN+rVV10 relaxation in a fixed cell, 4 runs (6 atoms, 18 k-points, cell with vacuum): from 64 s (4 steps) to 1.9 min (5 steps) on 4 vCPUs, summing to 5.7 min.", "r²SCAN+rVV10 single point with band energies, 2 runs (6 atoms, 18 k-points, bands at 45 k-points): 16 s (cell with vacuum) and 16 s on 16 vCPUs (AMD EPYC).", "r²SCAN+rVV10 single point with band energies, 2 runs (6 atoms, 18 k-points, bands at 24 k-points): 57 s (cell with vacuum) and 58 s on 4 vCPUs (Intel Xeon).", "HSE06 single point with band energies (6 atoms, 18 k-points, bands at 6 k-points): 23 s on 32 vCPUs (Intel Xeon).", "HSE06 single point with band energies (6 atoms, 72 k-points, bands at 7 k-points): 36 s on 16 vCPUs (AMD EPYC).", "r²SCAN+rVV10+SOC single point with band energies, 2 runs (6 atoms, 15 k-points, cell with vacuum): 50 s (bands at 13 k-points) and 16 min (with a search for the band edges over many further k-points) on 16 vCPUs (AMD EPYC).", "Together these used 5.8 vCPU-hours."]}}